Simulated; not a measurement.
{"formula": "C15H17AuBrN5", "space_group": "P-1", "property": "Mössbauer parameters", "of": {"nucleus": "197Au"}, "method": {"name": "r²SCAN+rVV10", "program": "dft", "known_error": "Those of linear gold(I) were 11 to 38% too small, and those of square-planar gold(III) up to 1.9 mm/s off, most of all where the measured one is near zero."}, "notes": ["Spin–orbit coupling is left out, which can move the gradients at and beside Au. In our tests it moved some heavy elements' by next to nothing, and Bi's in Bi₂Se₃ by over half.", "The line was fitted to shifts from −1.47 to +2.45 mm/s, so one outside that range may be further off.", "The remaining notes are on the crystal's structure and ground state.", "In a crystal of molecules, the gap in r²SCAN+rVV10 was typically 35 to 45% narrower than by G₀W₀ in our tests."], "structure": {"cell": {"a": 8.06, "b": 10.839, "c": 11.255, "alpha": 114.53, "beta": 102.64, "gamma": 101.26}, "sites": [["Au", "2i", 0.2544, 0.4882, 0.0346], ["C", "2i", 0.1662, 0.1735, 0.6274], ["C", "2i", 0.1879, 0.4301, 0.7014], ["C", "2i", 0.1736, 0.0929, 0.6926], ["C", "2i", 0.1792, 0.8091, 0.1239], ["C", "2i", 0.2188, 0.3179, 0.8534], ["C", "2i", 0.2076, 0.7911, 0.9024], ["C", "2i", 0.2379, 0.1417, 0.9379], ["C", "2i", 0.2862, 0.6562, 0.2162], ["C", "2i", 0.2915, 0.8099, 0.0336], ["C", "2i", 0.2965, 0.8727, 0.3737], ["C", "2i", 0.312, 0.7982, 0.8212], ["C", "2i", 0.3562, 0.8049, 0.4437], ["C", "2i", 0.3922, 0.5633, 0.3772], ["C", "2i", 0.4353, 0.1644, -0.0032], ["C", "2i", 0.4944, 0.8199, 0.8712], ["N", "2i", 0.1942, 0.3106, 0.7279], ["N", "2i", 0.2034, 0.1825, 0.8299], ["N", "2i", 0.2539, 0.7799, 0.2351], ["N", "2i", 0.3484, 0.6726, 0.3454], ["N", "2i", 0.4665, 0.8326, 0.0837], ["H", "2i", 0.064, 0.4544, 0.7086], ["H", "2i", 0.0476, 0.728, 0.0587], ["H", "2i", 0.0642, 0.7722, 0.8641], ["H", "2i", 0.1462, 0.1489, 0.5209], ["H", "2i", 0.1594, 0.9137, 0.172], ["H", "2i", 0.1575, 0.9809, 0.6545], ["H", "2i", 0.1933, 0.4009, 0.5976], ["H", "2i", 0.1572, 0.0293, 0.8929], ["H", "2i", 0.1917, 0.2049, 0.0204], ["H", "2i", 0.3017, 0.5242, 0.7784], ["H", "2i", 0.2492, 0.7843, 0.7187], ["H", "2i", 0.2819, 0.9775, 0.4083], ["H", "2i", 0.2831, 0.5103, 0.3999], ["H", "2i", 0.409, 0.4828, 0.2867], ["H", "2i", 0.4089, 0.8399, 0.5531], ["H", "2i", 0.419, 0.1769, 0.1898], ["H", "2i", 0.484, 0.3865, 0.534], ["Br", "2i", 0.1777, 0.1888, 0.3168]], "relaxed_in": "r²SCAN+rVV10", "starting_structure": "a measured one from the Crystallography Open Database"}, "values": {"sites": {"Au": {"isomer_shift_mm_per_s": null, "quadrupole_splitting_mm_per_s": -10.8, "Vzz_1e21_V_per_m2": -102, "asymmetry": 0.06, "Vzz_axis": "towards a neighbouring C"}}}, "ground_state": {"method": "r²SCAN+rVV10", "program": "dft", "energy_above_hull_meV_per_atom": 218, "magnetic_order": "none"}, "notes_on_the_results": {"notes": ["The parameters are for atoms at rest. Velocities are for the γ ray of 77.3 keV. The splitting has the sign of eQVzz, for the ground level's tabulated quadrupole moment Q of +547 mb (Stone, IAEA, INDC(NDS)-0833, 2021).", "At Au the isomer shift comes out as +5.46 mm/s.", "By Löwdin's projections in the DFT code, Au's d orbitals hold 9.54 electrons, and dxy + dx²−y² − (dxz + dyz)/2 − dz² is +0.37, with z along the axis of Vzz. These counts move charge from anions to cations, so they compare only between sites with like neighbours, and to about 0.03 electron. A positive imbalance makes Vzz more positive, but uneven p orbitals, which aren't counted, often outweigh it.", "The isomer shift is against a source in Pt, from the density at the nucleus by a straight line that is fitted to the measured shifts of 12 sites. It misses those by nearly a fifth of their range, so the shift isn't given as a value."]}, "run_times": {"this_property": ["r²SCAN+rVV10 single point with electric field gradients (78 atoms, 60 k-points): 1.9 min on 4 vCPUs (Intel Xeon).", "r²SCAN+rVV10 single point (78 atoms, 60 k-points): 93 s on 16 vCPUs (Intel Xeon).", "Together these used 32 vCPU-minutes."]}}